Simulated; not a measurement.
{"film": "amorphous In–Zn oxide (In:Zn = 1:1)", "defect": "two H in an oxygen vacancy", "method": "Plane-wave PAW DFT in VASP 6.6.1, with the potentials In_d, Ga_d_GW, Zn, O and H, at 450 eV, in a periodic amorphous cell of about 72 metal atoms, made self-consistent at the one k-point (¼, ¼, ¼). Each run begins with a rough one in PBEsol, which in a charged cell gives a BRMIX warning, as it starts from neutral atoms. Every run is a single point at a structure that r²SCAN relaxed in our DFT code, in a cell that a learned potential had quenched. A defect's structure is a minimum from a search about one site. It needn't be the lowest there, nor its charge the stable one. The cell has one defect for about 100 O, and a uniform background cancels any charge. Its O are matched to the perfect film's by the least movement, which also names any vacant site, and a distance from the defect is from the nearest of that site and its H. r²SCAN and LAK are meta-GGAs, and HSE06 is a screened hybrid. A hyperfine coupling, as ESR or ENDOR sees it, is between the cell's one unpaired electron and a nucleus, with the atoms at rest, scalar relativity and no spin–orbit coupling. It has an isotropic (Fermi contact) part and a dipolar one, and its principal values include both. The core's polarisation is included for O, and left out for the metals. The nuclear g-factors are 5.586 for ¹H, −0.758 for ¹⁷O, 1.231 for ¹¹⁵In, 1.344 for ⁶⁹Ga and 0.350 for ⁶⁷Zn, from PySCF's table. An atom's spin is that within its own sphere, so the atoms' spins add up to less than one, and H's small sphere holds only about 37% of a neutral H atom's. The spread is the share of the atoms over which the spin lies, by the participation ratio of their spins' sizes. The pattern's standard deviation is that in field of all the ESR lines together, resolved splittings included, from the couplings of all the cell's In, Ga and H, taken as those isotopes, over all directions, at a g of 2 and in a much greater field. It isn't one line's width, and where one nucleus gives most of it, ESR may see separate lines. In, Ga and Zn count as bonded to O within 2.65, 2.35 and 2.5 Å, and to H within 2.45, 2.2 and 2.25, and H to O within 1.3.", "film's_making": "The film is modelled by 7 cubic, periodic and stoichiometric cells of 162 atoms, with no surface and no hydrogen of their own. A learned potential cooled each from a melt, at 10 K/ps from 1,900 to 700 K, at no pressure. 5 more of this film's cells were dropped for beginning to crystallise. r²SCAN relaxed the cells to zero pressure, though a cube keeps a shear stress of about 1 GPa, and aged them: it put a vacancy (neutral, and +2) or a proton at each O, or a hydride beside each metal atom, relaxed, undid that and relaxed again, and kept any form that was over 0.04 eV lower with no O–O or metal–metal bond. A wider search can still find lower ones. A sputtered or ALD film isn't made so, and its structure may differ.", "known_errors": "Such a form is almost never the stable one, and many sites have none. Of about 2,100, 99% lay over the mean of the two neighbouring charges in HSE06, and a neutral H atom by 1.7 to 3.2 eV. In eight small radicals in r²SCAN, each element's largest principal values were on average within 3% of those of PySCF with all electrons. In another, whose spin lies in a p orbital of O, r²SCAN's isotropic part there was 50% too large, and HSE06's 4%. At a Zn with spin in its d shell, the core's term that is left out can exceed the isotropic coupling. In six defects' cells in r²SCAN, four k-points moved the largest isotropic coupling by at most 3%, though in three the gap closed, so a larger cell, which wasn't tried, might not hold the electron so. LAK's and HSE06's values are at r²SCAN's structure, and would differ at their own. No second code has repeated a film.", "lab_check": "Against the largest principal values at ten nuclei, of interstitial Zn in ZnSe, H in CaF₂, muonium in MgO and the radicals ZnH, GaO and InO, HSE06's median miss was 5%, with eight within 30%, which passes our bars of 15% and three quarters. r²SCAN's was 5%, and LAK's 6%. But the only Ga and In among them, in GaO and InO, were 46 and 68% too small in HSE06, 30 and 44% in r²SCAN, and 10 and 12% in LAK. We found no measured coupling of a vacancy, or in a film.", "series": "Hyperfine couplings: pairs of H in oxygen vacancies in amorphous In–Zn oxide (In:Zn = 1:1)", "cell": {"name": "cell 1, site 97", "atoms_with_no_defect": "In36 Zn36 O90", "side_Å": 12.82, "film's_density_g/cm³": 6.32}, "charge": "+1", "hydrogen_is": "two H on metals", "metals_about_the_vacant_site_in_the_perfect_film": "In2Zn", "about_this_form": ["This form is a minimum in r²SCAN, but not in HSE06. Relaxing it in HSE06 in our DFT code led to another structure, with a move of 1.5 Å and a formation energy about 2.4 eV lower, whose highest electron lies in the conduction band. All values here, HSE06's included, are at r²SCAN's structure."], "electrons": "one fewer than O²⁻, OH⁻, H⁻ and H₂ need, as with a neutral H atom or a hole on O", "energy_over_the_mean_of_the_two_neighbouring_charges'_forms_in_HSE06_in_dft,_which_is_positive_if_this_form_is_never_the_stable_one_eV": 2.46, "spin's_spread": {"r²SCAN": 0.09, "LAK": 0.093, "HSE06": 0.065}, "atom_with_the_most_spin_in_its_sphere": {"r²SCAN": "H 161", "LAK": "H 161", "HSE06": "H 161"}, "nuclei,_which_are_any_H_and_the_atoms_with_the_most_spin_or_contact_density": [{"nucleus": "¹H of atom 161", "neighbours_(and_how_many_O_each_metal_has)": "Zn at 1.71 Å (3 O), Zn at 1.77 Å (4 O); nearest O at 2.44 and 2.63 Å", "spin_in_s,_p_and_d": {"r²SCAN": "0.136 0.001 0.000", "LAK": "0.132 0.001 0.000", "HSE06": "0.183 0.000 0.000"}, "isotropic_coupling_MHz": {"r²SCAN": 526, "LAK": 506, "HSE06": 694}, "principal_values_MHz": {"r²SCAN": [523, 526, 529], "LAK": [504, 507, 509], "HSE06": [691, 694, 697]}}, {"nucleus": "¹H of atom 162", "neighbours_(and_how_many_O_each_metal_has)": "In at 1.83 Å (4 O), In at 2.12 Å (5 O); nearest O at 2.71 and 2.72 Å", "spin_in_s,_p_and_d": {"r²SCAN": "0.026 0.000 0.000", "LAK": "0.023 0.000 0.000", "HSE06": "0.031 0.000 0.000"}, "isotropic_coupling_MHz": {"r²SCAN": 100, "LAK": 91, "HSE06": 118}, "principal_values_MHz": {"r²SCAN": [98, 99, 103], "LAK": [89, 90, 93], "HSE06": [116, 117, 121]}}, {"nucleus": "¹⁷O of atom 79", "neighbours_(and_how_many_O_each_metal_has)": "In at 2.10 Å (5 O), Zn at 2.11 Å (4 O), In at 2.17 Å (6 O), In at 2.25 Å (5 O)", "from_the_defect_Å": 2.44, "in_the_perfect_film": "Zn at 2.02 Å (4 O), Zn at 2.04 Å (4 O), In at 2.10 Å (5 O), In at 2.20 Å (6 O)", "moved_from_there_Å": 0.68, "spin_in_s,_p_and_d": {"r²SCAN": "0.002 0.065 0.000", "LAK": "0.002 0.064 0.000", "HSE06": "0.003 0.083 0.000"}, "isotropic_coupling_MHz": {"r²SCAN": -15.0, "HSE06": -17.4}, "principal_values_MHz": {"r²SCAN": [-2.6, -2.7, -39.7], "LAK": [-5.4, -5.6, -39.8], "HSE06": [-1.3, -1.5, -49.3]}}, {"nucleus": "⁶⁷Zn of atom 37", "neighbours": "O at 1.89, 1.96, 2.05 and 2.11 Å; H at 1.77 Å; nearest metal In at 3.01 Å", "from_the_defect_Å": 1.77, "in_the_perfect_film": "O at 1.87, 1.97, 2.02 and 2.05 Å; nearest metal In at 3.00 Å", "moved_from_there_Å": 0.14, "spin_in_s,_p_and_d": {"r²SCAN": "-0.009 -0.005 0.086", "LAK": "-0.010 -0.006 0.092", "HSE06": "-0.011 -0.005 0.079"}, "isotropic_coupling_MHz": {"r²SCAN": -40.8, "LAK": -40.0, "HSE06": -48.4}, "principal_values_MHz": {"r²SCAN": [-22.2, -47.6, -52.5], "LAK": [-20.2, -47.1, -52.5], "HSE06": [-29.9, -55.9, -59.2]}}, {"nucleus": "⁶⁷Zn of atom 57", "neighbours": "O at 1.93, 1.95 and 2.06 Å; H at 1.71 Å; nearest metal Zn at 2.82 Å", "from_the_defect_Å": 1.71, "in_the_perfect_film": "O at 1.95, 1.96, 2.00 and 2.04 Å; nearest metal Zn at 3.03 Å", "moved_from_there_Å": 0.19, "spin_in_s,_p_and_d": {"r²SCAN": "0.000 0.021 0.047", "LAK": "0.000 0.021 0.048", "HSE06": "0.000 0.026 0.045"}, "isotropic_coupling_MHz": {"r²SCAN": -2.2, "LAK": -1.2, "HSE06": -6.9}, "principal_values_MHz": {"r²SCAN": [-5.9, 13.8, -14.7], "LAK": [-4.6, -13.9, 14.9], "HSE06": [11.6, -12.5, -19.9]}}, {"nucleus": "¹⁷O of atom 124", "neighbours_(and_how_many_O_each_metal_has)": "Zn at 1.96 Å (4 O), In at 2.04 Å (5 O), In at 2.14 Å (5 O)", "from_the_defect_Å": 3.66, "in_the_perfect_film": "Zn at 1.97 Å (4 O), In at 2.05 Å (5 O), In at 2.18 Å (5 O), In at 2.50 Å (6 O)", "moved_from_there_Å": 0.19, "spin_in_s,_p_and_d": {"r²SCAN": "0.001 0.053 0.000", "LAK": "0.002 0.060 0.000", "HSE06": "0.001 0.040 0.000"}, "isotropic_coupling_MHz": {"r²SCAN": -9.5, "HSE06": -5.7}, "principal_values_MHz": {"r²SCAN": [0.4, 0.6, -29.5], "LAK": [-2.1, -2.3, -33.9], "HSE06": [1.8, 2.1, -21.1]}}, {"nucleus": "¹¹⁵In of atom 21", "neighbours": "O at 2.07, 2.14, 2.18 and 2.25 Å; H at 1.83 Å; nearest metal Zn at 2.98 Å", "from_the_defect_Å": 1.83, "in_the_perfect_film": "O at 2.05, 2.09, 2.15, 2.19 and 2.28 Å; nearest metal Zn at 2.96 Å", "moved_from_there_Å": 0.08, "spin_in_s,_p_and_d": {"r²SCAN": "0.001 0.003 0.003", "LAK": "0.001 0.003 0.003", "HSE06": "0.002 0.004 0.003"}, "isotropic_coupling_MHz": {"r²SCAN": 35.7, "LAK": 32.0, "HSE06": 38.0}, "principal_values_MHz": {"r²SCAN": [29.5, 30.8, 46.9], "LAK": [26.5, 27.6, 41.8], "HSE06": [30.4, 31.5, 52.0]}}, {"nucleus": "¹¹⁵In of atom 23", "neighbours": "O at 2.05, 2.06, 2.14, 2.23 and 2.25 Å; nearest metal Zn at 3.09 Å", "from_the_defect_Å": 4.46, "in_the_perfect_film": "O at 1.99, 2.02, 2.11 and 2.21 Å; nearest metal Zn at 2.98 Å", "moved_from_there_Å": 0.42, "spin_in_s,_p_and_d": {"r²SCAN": "-0.001 -0.001 0.001", "LAK": "-0.001 -0.001 0.001", "HSE06": "-0.002 -0.001 0.001"}, "isotropic_coupling_MHz": {"r²SCAN": -35.8, "LAK": -31.2, "HSE06": -44.0}, "principal_values_MHz": {"r²SCAN": [-34.7, -36.0, -36.5], "LAK": [-30.2, -31.5, -32.0], "HSE06": [-42.7, -44.5, -44.8]}}, {"nucleus": "¹¹⁵In of atom 34", "neighbours": "O at 2.05, 2.14, 2.17, 2.23 and 2.42 Å; H at 2.12 Å; nearest metal Zn at 3.03 Å", "from_the_defect_Å": 2.12, "in_the_perfect_film": "O at 2.11, 2.13, 2.18, 2.20, 2.25 and 2.40 Å; nearest metal Zn at 3.03 Å", "moved_from_there_Å": 0.09, "spin_in_s,_p_and_d": {"r²SCAN": "-0.002 -0.001 0.003", "LAK": "-0.002 -0.001 0.002", "HSE06": "-0.002 0.000 0.002"}, "isotropic_coupling_MHz": {"r²SCAN": -55.6, "LAK": -52.1, "HSE06": -59.2}, "principal_values_MHz": {"r²SCAN": [-52.9, -55.7, -58.1], "LAK": [-49.5, -52.2, -54.5], "HSE06": [-55.4, -60.1, -62.2]}}], "ESR_pattern's_standard_deviation_mT": {"whole": {"r²SCAN": 14.1, "LAK": 14.1, "HSE06": 16.5}, "without_the_nucleus_that_adds_most": {"r²SCAN": 10.5, "LAK": 10.8, "HSE06": 10.9}}, "run_times": ["r²SCAN single point with spin, and hyperfine couplings, in VASP (163 atoms): 2,839 s on 16 vCPUs (AMD EPYC).", "LAK single point with spin, and hyperfine couplings, in VASP (163 atoms): 2,156 s on 16 vCPUs (AMD EPYC).", "HSE06 single point with spin, and hyperfine couplings, in VASP (163 atoms): 2,785 s on 32 vCPUs (AMD EPYC)."]}